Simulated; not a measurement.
{"formula": "CuSbF6", "space_group": "Fm-3m", "property": "relaxed structure and formation energy", "method": {"name": "r²SCAN", "program": "dft", "known_error": "On oxides and halides in our tests, it missed measured formation enthalpies by 0.07 eV per atom and volumes by 1% on average. Its competing phases and elements may have used any of our builds. Put on one zero, their energies agreed within 0.13 meV per atom in nine of ten, but about one magnetic run in fifty ended in another state."}, "notes": ["A learned potential took the relaxation's first steps, and DFT finished it. No distortion of lower symmetry was looked for, except any that an order of spins or orbitals brings, so the crystal may be unstable against one.", "The values with spin–orbit coupling rest on a further run, with no atom moved. All the others leave it out.", "The hull is built from a list of measured and predicted phases of these elements, in the same method. Most of those were relaxed by a learned potential and then loosely by DFT, which in a few left the potential's cell as it was.", "In our tests the cohesive energies of 22 transition metals missed by 0.4 eV per atom on average, and a compound carries its elements' errors in proportion.", "The formation energy is relative to fcc Cu, rhombohedral Sb and F₂ molecules.", "Our list of phases has no other structure of this formula, so none was compared.", "r²SCAN puts Cu's and Ag's filled d levels too high, so such a compound's gap is typically 1 to 2 eV too narrow, and can close."], "caution": "Some of these results are doubtful; see the notes after them.", "values": {"formation_energy_eV_per_atom": -2.177, "energy_above_hull_meV_per_atom": 62, "cohesive_energy_eV_per_atom": 3.64, "band_gap_eV": 0.0, "states_at_fermi_level_per_eV_per_atom": 0.18, "unenhanced_sommerfeld_coefficient_mJ_per_K2_per_mol_of_atoms": 0.42, "density_g_per_cm3": 3.79, "volume_Å3_per_atom": 16.4, "magnetic_order": "none", "formation_energy_with_spin_orbit_eV_per_atom": -2.171, "band_gap_with_spin_orbit_eV": 0.0, "states_at_fermi_level_with_spin_orbit_per_eV_per_atom": 0.2, "dimensions_of_bonding": 3, "is_polar": false, "nearest_neighbours_Å": {"Sb–F": 1.94, "Cu–F": 2.09}, "neighbours": {"Cu": "6 F at 2.09 Å [CuF₆ octahedron]", "Sb": "6 F at 1.94 Å [SbF₆ octahedron]", "F": "1 Sb at 1.94 Å and 1 Cu at 2.09 Å (Sb–F–Cu 180°)"}, "lowest_mixture_of_other_formulas": [{"formula": "Sb2F7", "space_group": "P2_1/m", "share_of_atoms": 0.375, "formation_energy_eV_per_atom": -2.489, "structure_is_from": "the Materials Project"}, {"formula": "CuSbF7", "space_group": "Imma", "share_of_atoms": 0.375, "formation_energy_eV_per_atom": -2.259, "structure_is_by_analogy": true}, {"formula": "CuF2", "space_group": "P2_1/c", "share_of_atoms": 0.25, "formation_energy_eV_per_atom": -1.833, "structure_is_from": "the Materials Project"}], "energy_above_that_mixture_meV_per_atom": 62}, "structure": {"cell": {"a": 8.066}, "sites": [["Cu", "4a", 0, 0, 0], ["Sb", "4b", 0.5, 0.5, 0.5], ["F", "24e", 0.259, 0, 0]], "relaxed_in": "r²SCAN", "before_relaxation": {"source": "a calculated one, made by putting other elements into a structure from the Materials Project or the Crystallography Open Database and relaxing it with the learned potential PET-OMat", "space_group": "Fm-3m", "cell": {"a": 8.153}, "sites": [["Cu", "4a", 0, 0, 0], ["Sb", "4b", 0.5, 0.5, 0.5], ["F", "24e", 0.257, 0, 0]]}}, "notes_on_the_results": {"notes": ["The states at the Fermi level are averaged over about 0.1 eV. Its bands overlap so little that this average may be what gives it most of them, so they and the Sommerfeld coefficient are only rough.", "Through its 6 F, Cu shares corners with 6 Sb. Through its 6 F, Sb shares corners with 6 Cu.", "The relaxed crystal is itself among the listed phases, one from OQMD.", "No lower state came from starting with parallel spins.", "It has no gap, as the valence and conduction bands overlap, by at least 0.04 eV.", "With spin–orbit coupling it has no gap, as the valence and conduction bands overlap by at least 0.04 eV. Without it there is none, as they overlap by at least 0.04 eV. The two overlaps come from different k-points, so a change in them needn't all be the coupling's."]}, "run_times": {"relaxation_and_ground_state": ["The learned potential PET-MAD, first guess at the structure, which DFT may not use (8 atoms): 13 s on 4 vCPUs (Intel Xeon).", "r²SCAN single point, 5 runs (8 atoms): from 5 s (5×5×5 k-mesh, light settings) to 9 s (9×9×9 k-mesh) on 4 vCPUs (Intel Xeon), summing to 36 s.", "r²SCAN relaxation (8 atoms, 7×7×7 k-mesh, 5 steps): 7 s on 4 vCPUs (AMD EPYC 9R45).", "r²SCAN single point with band energies, 4 runs (8 atoms, 7×7×7 k-mesh): from 3 s (bands at 7 k-points) to 12 s (bands at 200 k-points) on 4 vCPUs, summing to 32 s.", "r²SCAN single point with density of states (8 atoms, 5×5×5 k-mesh, 10×10×10 k-mesh for the density of states): 5 s on 4 vCPUs (Intel Xeon 6975P-C).", "r²SCAN+SOC single point with density of states (8 atoms, 5×5×5 k-mesh, 10×10×10 k-mesh for the density of states): 20 s on 4 vCPUs (Intel Xeon 6975P-C).", "r²SCAN+SOC single point with band energies (8 atoms, 5×5×5 k-mesh, bands at 10 k-points): 13 s on 4 vCPUs (Intel Xeon Platinum 8375C).", "Together these used 8.4 vCPU-minutes."]}}